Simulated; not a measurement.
{"formula": "PdGaAl", "space_group": "I4mm", "property": "orbital make-up of the electronic states", "method": {"name": "r²SCAN, with Löwdin's projections of the states", "program": "our DFT code", "known_error": "In our tests on 61 crystals, our DFT code and VASP agreed within 0.05 eV on a centre and 1 point on a share nine times in ten, but another choice of orbitals often changes a share by 10 to 60% of itself, and typically moves a centre by 0.1 eV, or by 0.3 for an early metal's d and 0.7 for a metal's p."}, "notes": ["Our DFT code projects the states on free atoms' orbitals, made orthogonal by Löwdin's method, and our own script averages over energy, so counts and shares are approximate.", "A shell's centre is the mean energy of the middle 80% of its filled states, over all its element's atoms, and its marks are the means around their 10% and 90% points. Its count includes its share of the bonds, so a formally empty shell has one too.", "Energies are from the Fermi level, and states are counted down to −12 eV, or −17 for Ga 4s, Ga 4p and Al 3p. A shell may have gaps between its marks, so its centre is a mean and needn't be a level. Weight in a distant band can pull a mark far out, and the centre too.", "Densities of states are of both spins, and are converged to about 5%, except beside narrow peaks and in dips. Those at the Fermi level are averaged over about 0.1 eV, so beside a steep edge they take in its tail.", "The rest of the states lies in shells that aren't named, such as most elements' outer s, or in no orbital, as between the atoms. Most metals' empty p shells aren't projected on, so their neighbours' counts and shares take in part of that weight."], "structure": {"cell": {"a": 3.344, "c": 8.035}, "sites": [["Pd", "2a", 0, 0, 0], ["Ga", "2a", 0, 0, 0.3334], ["Al", "2a", 0, 0, 0.6586]], "relaxed_in": "r²SCAN", "starting_structure": "a calculated one from the Alexandria database"}, "values": {"filled_shells": {"Pd 4d": {"electrons_per_atom": 9.3, "centre_eV": -4.26, "lower_mark_eV": -6.1, "upper_mark_eV": -2.5}, "Ga 4s": {"electrons_per_atom": 1.1, "centre_eV": -7.04, "lower_mark_eV": -10.5, "upper_mark_eV": -1.5}, "Ga 4p": {"electrons_per_atom": 2.2, "centre_eV": -4.45, "lower_mark_eV": -8.7, "upper_mark_eV": -1.2}, "Al 3p": {"electrons_per_atom": 2.0, "centre_eV": -4.86, "lower_mark_eV": -9.4, "upper_mark_eV": -1.2}}, "states_at_the_fermi_level_per_eV_per_atom": 0.22, "mean_states_per_eV_per_atom_in_ranges_from_the_fermi_level": {"−1.5 to 0 eV": 0.25, "−0.3 to 0 eV": 0.24, "0 to 0.3 eV": 0.22, "0 to 1.5 eV": 0.3}, "shares_at_the_fermi_level_percent": {"Ga 4p": 23, "Pd 4d": 22, "Al 3p": 22, "Ga 4s": 14, "the rest": 19}, "states_at_the_fermi_level_per_eV_per_atom_of_its_element": {"Pd 4d": 0.15, "Ga 4s": 0.092, "Ga 4p": 0.15, "Al 3p": 0.15}}, "ground_state": {"method": "r²SCAN", "program": "our DFT code", "energy_above_hull_meV_per_atom": 115, "magnetic_order": "none"}, "notes_on_the_results": {"notes": ["Within 1.5 eV of the Fermi level the density of states, per eV and atom and averaged over about 0.1 eV, is highest (0.53) at +1.35 eV. Within 1.5 eV of the Fermi level it is lowest (0.19) at −0.85 eV."]}, "run_times": {"this_property": ["Our DFT code, r²SCAN single point with density of states (3 atoms, 12×12×12 k-mesh, 21×21×21 k-mesh for the density of states): 43 s on 4 vCPUs (Intel Xeon)."]}}